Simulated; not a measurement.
{"property": "adsorption energy", "adsorbate": "SiMe3Cl", "adsorbate_name": "chlorotrimethylsilane", "adsorbate_formula": "C3H9ClSi", "surface": "bare amorphous Al₂O₃", "series": ["Adsorption of SiMe3Cl on bare Al₂O₃, changing its form and face", "Adsorption of SiMe3Cl on amorphous Al₂O₃, changing how the surface is ended"], "definition": "The energy of the slab with one adsorbate, less those of the relaxed clean slab and the free adsorbate, so that a negative one means binding. It has no zero-point, thermal or spin–orbit term.", "method": "Plane-wave PAW DFT, with a dipole correction and Gaussian smearing of 0.01 eV, extrapolated to none. r²SCAN+rVV10 relaxed the slabs at a cutoff of 570 eV with the Γ point. rev-vdW-DF2, RPBE-D3, HSE06-D3 and ωB97M-V are self-consistent single points on those structures, at 510 eV (570 for ωB97M-V). D3 is the dftd3 library's, with zero damping for RPBE and Becke–Johnson damping for HSE06. The free adsorbate is in a box, at Γ, relaxed from a conformer that the learned potential OrbMol chose. The DFT code's cutoffs are the middle of a smooth edge, and its single points have its search for lower electronic states. The slab's runs have no spin, and that with the adsorbate was tested for a magnetic state.", "slab": "The slab was cut from a glass that the learned potential PET-MAD-S 1.6 quenched from the melt, and that r²SCAN+rVV10 relaxed to zero stress. Its lower part is held, and carries three split water molecules. That potential placed the water, and annealed the slab, and r²SCAN+rVV10 then chose among several forms. Its cell has 36 Al, 57 O and 6 H, and one adsorbate on one side, which is 0.90 per nm².", "search": "The learned potential PET-MAD with D3 and another learned potential proposed poses from 240 starts and 48 further moves. DFT took a few steps in 12 trials, and went on to relax 6. The search was for the whole molecule, and didn't look for its reactions, whose products may lie much lower. Starts were put in contact, so a barrier may lie between the gas and a structure here.", "known_errors": "Against 25 measured energies of small molecules on bare MgO, TiO₂ and ZnO, r²SCAN+rVV10 passed our check. It missed them by 0.12 eV on average (20% of their mean), always binding too strongly, and changes between like cases by 0.08 eV (23%). The other methods' errors in the energies were 9% in rev-vdW-DF2, 17% in RPBE-D3, 24% in HSE06-D3 and 19% in ωB97M-V. None of those adsorbates had Cl or Si, so this case counts as unchecked. In 76 adsorptions of molecules on silicon and, less often, its oxide and nitride, mostly weak ones, the mean differences from our values corrected to CCSD(T) were 8% (0.05 eV) for r²SCAN+rVV10, 10% for rev-vdW-DF2, 12% for ωB97M-V, 15% for RPBE-D3 and 17% for HSE06-D3. In 70 random cases, two searches that were at least as thorough as this one differed by over 0.05 eV in five (by up to 1.2 eV, or about 50%), and in a sixth only one of them found a minimum with the molecule whole. So a lower structure is missed in a few per cent or more. In 25 cases, 1.3 to 2 times the area moved the energy by 0.02 eV on average (1%), and 0.19 at most. In 27 cases on nine crystalline faces, a slab half as thick again moved it by 0.01 eV on average (1%) and 0.08 at most, but on rutile TiO₂(110) the thickness moved it by up to 0.3 eV (12%). ", "notes": ["This is one patch of 1.1 nm² of one glass, whose sites differ from each other and from other patches'."], "lower_product_from_another_start": {"about": "So in r²SCAN+rVV10 the whole adsorbate is at best metastable. The barrier to this wasn't calculated and may be high, and other products may lie lower.", "binding": "It is split into C3H9Si (bonded to the surface's O) and Cl (bonded to the surface's Al). Within the adsorbate 1 Si–Cl bond opened.", "energy_from_the_same_zero_eV": {"r²SCAN+rVV10": -2.39, "rev-vdW-DF2": -2.18, "RPBE-D3": -2.16, "HSE06-D3": -2.52, "ωB97M-V": -2.44}}, "log10_of_the_desorption_rate_per_s": {"about": "Only an estimate, which takes the binding energy for the barrier. Its prefactor of 1e16 per second is assumed, and could be off by two or three powers of ten. Each 0.1 eV of error in the energy is about another, and r²SCAN+rVV10 mostly binds too strongly, so the true rate is probably higher, and may lie outside the range. A reaction may come first.", "150 °C": {"r²SCAN+rVV10": 5, "range_over_the_functionals": [4, 6]}, "300 °C": {"r²SCAN+rVV10": 8, "range_over_the_functionals": [7, 9]}}, "in_r²SCAN+rVV10": {"geometry": {"about": "A bond here is a distance within 0.4 Å of the sum of two covalent radii, or 0.3 Å with H.", "binding": "Its Cl is bonded to 1 Al of the surface.", "bonds_to_the_surface": {"adsorbate Cl (which had bonds to 1 Si) to surface Al (which had bonds to 3 O)": {"ang": [2.43], "bond_index_ICOBI": [0.4]}}, "height_of_its_lowest_C_over_the_outermost_O_ang": 1.41, "its_most_changed_bonds_free_and_adsorbed_ang": {"Si–Cl": [[2.081, 2.165]], "Si–C": [[1.859, 1.844], [1.859, 1.846], [1.859, 1.856]]}, "largest_move_in_the_slab_but_for_H_ang": {"Al": 0.3}, "shortest_distance_to_its_periodic_images_ang": 6.28}, "parts_of_the_energy_eV": {"straining_the_slab": 0.24, "straining_the_adsorbate": 0.08, "between_its_periodic_images_without_the_slab": -0.01, "joining_the_two_in_those_shapes": -1.23}, "rVV10's_term_within_the_whole_eV": -0.29, "bader_charges_e": {"net_on_the_adsorbate's_atoms": 0.01, "at_its_closest_bonds_before_and_after": {"adsorbate Cl (which had bonds to 1 Si)": [-0.81, -0.82], "surface Al (which had bonds to 3 O)": [2.54, 2.56]}}, "dipole_of_the_free_adsorbate_debye": 2.26, "shift_of_the_vacuum_level_on_adsorption_eV": -1.15, "other_relaxed_structures": [{"binding": "Its Cl is bonded to 1 Al of the surface. Within the slab 1 Al–O bond formed.", "closest_bonds": ["adsorbate Cl (which had bonds to 1 Si) to surface Al (which had bonds to 4 O), 2.50 Å"]}, {"binding": "No atom of it is within bonding distance of the surface, and it has no ordinary hydrogen bond.", "energy_from_the_same_zero_eV": -0.57}], "structure": {"about": "In Å, from the slab's nearest atom, with z along the outward normal.", "cell_ang": [[10.363, 0.0, 0.0], [-0.074, 10.699, 0.0], [0.0, 0.0, 31.0]], "adsorbate": ["Si 0.38 -2.49 2.87", "C 1.24 -2.57 4.52", "H 0.97 -3.51 5.02", "H 2.33 -2.56 4.40", "H 0.95 -1.75 5.17", "C 0.96 -3.78 1.69", "H 0.55 -4.75 1.97", "H 0.65 -3.55 0.67", "H 2.05 -3.85 1.67", "C -1.45 -2.32 3.01", "H -1.87 -2.08 2.03", "H -1.88 -3.26 3.36", "H -1.73 -1.53 3.71", "Cl 1.09 -0.59 2.09"], "nearest_atoms_of_the_slab": ["Al 0.00 0.00 0.00", "O -0.08 -4.01 -1.67", "O -1.75 -2.66 -0.43", "O -1.66 -0.12 0.28", "O 0.63 -1.33 -1.03", "O 2.88 -3.02 -0.99", "Al -1.72 -4.26 -1.00", "Al -2.71 -1.14 -0.71", "O 1.06 1.27 -0.39", "Al -0.56 -2.24 -1.97", "Al 2.31 -1.50 -1.46", "Al 0.52 -5.51 -2.34", "O -1.78 -5.92 -0.67", "O -4.36 -2.23 -0.93", "O 3.45 -0.18 -0.95"]}}, "orbital_levels_from_the_vacuum_eV": {"about": "A thin slab's edges differ from a thick crystal's, and may be those of either face. An empty level within 1.2 eV of the vacuum is left out.", "r²SCAN+rVV10": {"clean_slab_over_the_whole_zone": {"highest_filled": -7.2, "lowest_empty": -2.87}, "free_adsorbate": {"highest_filled": -7.3}, "with_the_adsorbate_on_the_mesh": {"highest_filled": -6.0, "lowest_empty": -1.74, "shares_of_those_on_the_adsorbate": [0.03, 0.03]}}, "HSE06": {"clean_slab_over_the_whole_zone": {"highest_filled": -8.03, "lowest_empty": -2.64}, "free_adsorbate": {"highest_filled": -7.95}, "with_the_adsorbate_on_the_mesh": {"highest_filled": -6.83, "lowest_empty": -1.51, "shares_of_those_on_the_adsorbate": [0.03, 0.04]}}}, "runs_below": "They are those on the slab with its adsorbate, and any that ran out of memory. The references' had like inputs, and are left out with their warnings. The first steps were stopped after six on purpose, which the DFT code can call a failure.", "run_times": ["relaxations with a learned potential, and not DFT (113 atoms): 54 s on one shared H100.", "search for poses with the learned potential PET-MAD-S 1.6.0 and D3 (113 atoms): 1,708 s on 16 vCPUs (AMD EPYC).", "r²SCAN+rVV10 first steps from several poses in the DFT code, 4 runs (113 atoms): 190 to 779 s each on 8 vCPUs (AMD EPYC, Intel Xeon).", "r²SCAN+rVV10 relaxation, 6 runs (113 atoms): 32 to 497 s each on 8 vCPUs (AMD EPYC, Intel Xeon).", "r²SCAN+rVV10 single point, 4 runs (113 atoms): 63 to 150 s each on 8 vCPUs (AMD EPYC, Intel Xeon).", "rev-vdW-DF2 and RPBE single points, 2 runs (113 atoms): 26 to 64 s each on 8 vCPUs (AMD EPYC).", "HSE06 single point, 2 runs (113 atoms): 419 to 611 s each on 8 vCPUs (Intel Xeon).", "ωB97M-V single point, 2 runs (113 atoms): 940 to 1,245 s each on 8 vCPUs (Intel Xeon)."]}